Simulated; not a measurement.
{"formula": "MgSnAs2", "space_group": "I-42d", "property": "Seebeck coefficient against doping and temperature", "of": {"carriers": "electrons"}, "method": {"name": "Boltzmann equation at a constant relaxation time, on HSE06's bands with spin–orbit coupling, as our own script fitted them to its levels and r²SCAN's", "program": "The DFT code and BoltzTraP2 26.3.1", "known_error": "In our tests on 16 doped crystals with gaps under 1 eV in r²SCAN, it missed 66 measured coefficients by 20 μV/K in the median, and nine in ten by under 70."}, "notes": ["BoltzTraP2 interpolated the bands from 118 k-points that symmetry leaves distinct, and misses further points near the edges by about 4 meV.", "Each mass is that of one parabolic band with as many electrons and the same conductivity or Seebeck coefficient.", "The values without an axis are for grains of all orientations side by side.", "While one sign of carrier conducts, the coefficient depends on how the relaxation time changes with energy, and not on its length. The second set of values has scattering in proportion to the density of states, which in doped crystals missed measurements by more, nearly always falling short, and sometimes had the wrong sign.", "Doping only moves the Fermi level in the static crystal's bands, which is crude at 10²¹ per cm³. Phonon drag and polarons are left out, and whether the crystal can be so doped or so heated isn't calculated."], "caution": "Some of these results are doubtful; see the notes after them.", "structure": {"cell": {"a": 6.072, "c": 11.871}, "sites": [["Mg", "4a", 0, 0, 0], ["Sn", "4b", 0, 0, 0.5], ["As", "8d", 0.2499, 0.25, 0.125]], "relaxed_in": "r²SCAN+rVV10", "starting_structure": "a calculated one from the Materials Project"}, "values": {"net_doping_per_cm3": [1e+18, 1e+19, 1e+20, 1e+21], "seebeck_coefficient_microvolt_per_K": {"300 K": [-204, -67, null, null], "600 K": [-294, -126, -69, null], "900 K": [-360, -183, -116, null]}, "seebeck_coefficient_with_scattering_by_density_of_states_microvolt_per_K": {"300 K": [-154, -32, null, null], "600 K": [-234, -71, 27, null], "900 K": [-287, -108, 13, null]}, "seebeck_coefficient_by_axis_microvolt_per_K": {"a": {"300 K": [-204, -68, null, null], "600 K": [-295, -126, -72, null], "900 K": [-361, -185, -122, null]}, "c": {"300 K": [-203, -67, null, null], "600 K": [-293, -125, -62, null], "900 K": [-357, -179, -102, null]}}, "conductivity_over_relaxation_time_1e18_per_ohm_m_s": {"300 K": [0.26, 2.2, null, null], "600 K": [0.23, 2.1, 12, null], "900 K": [0.2, 1.9, 11, null]}, "conductivity_over_relaxation_time_by_axis_1e18_per_ohm_m_s": {"a": {"300 K": [0.26, 2.2, null, null], "600 K": [0.23, 2.1, 12, null], "900 K": [0.2, 1.9, 11, null]}, "c": {"300 K": [0.27, 2.2, null, null], "600 K": [0.24, 2.1, 12, null], "900 K": [0.21, 1.9, 11, null]}}, "undoped_seebeck_coefficient_microvolt_per_K": {"900 K": -470}, "undoped_seebeck_coefficient_with_scattering_by_density_of_states_microvolt_per_K": {"900 K": -698}, "undoped_seebeck_coefficient_by_axis_microvolt_per_K": {"a": {"900 K": -477}, "c": {"900 K": -458}}, "undoped_conductivity_over_relaxation_time_1e18_per_ohm_m_s": {"900 K": 0.0017}, "undoped_conductivity_over_relaxation_time_by_axis_1e18_per_ohm_m_s": {"a": {"900 K": 0.0017}, "c": {"900 K": 0.0018}}, "undoped_carriers_of_each_sign_per_cm3": {"900 K": 6900000000000000.0}, "fermi_level_above_the_conduction_band_bottom_eV": {"300 K": [0.02, 0.15, null, null], "600 K": [-0.04, 0.13, 0.47, null], "900 K": [-0.12, 0.09, 0.41, null]}, "conductivity_mass_in_electron_masses": {"300 K": [0.11, 0.13, null, null], "600 K": [0.12, 0.14, 0.23, null], "900 K": [0.14, 0.15, 0.25, null]}, "seebeck_mass_in_electron_masses": {"300 K": [0.099, 0.11, null, null], "600 K": [0.1, 0.11, 0.25, null], "900 K": [0.12, 0.13, 0.31, null]}, "highest_power_factor_over_relaxation_time_1e10_W_per_m_K2_s": {"300 K": 1.2, "600 K": 7.1, "900 K": 24}, "doping_at_that_power_factor_per_cm3": {"300 K": 3e+18, "600 K": 1e+20, "900 K": 2e+20}, "seebeck_coefficient_at_that_power_factor_microvolt_per_K": {"300 K": -134, "600 K": -72, "900 K": -122}, "with_a_coefficient_of_at_least_100_microvolt_per_K": {"highest_power_factor_over_relaxation_time_1e10_W_per_m_K2_s": {"600 K": 3.3}, "doping_at_that_power_factor_per_cm3": {"600 K": 8e+18}, "seebeck_coefficient_at_that_power_factor_microvolt_per_K": {"600 K": -137}}, "gap_of_these_bands_eV": 1.25}, "ground_state": {"method": "r²SCAN+rVV10", "program": "dft", "energy_above_hull_meV_per_atom": 0, "magnetic_order": "none"}, "notes_on_the_results": {"notes": ["The bands are r²SCAN's, corrected by a fit to HSE06's own levels at 41 k-points. Near the edges the fit misses a point that is left out of it by about 2 meV, on average.", "The bands have a gap of 1.25 eV, against a gap of 0.97 eV in r²SCAN with spin–orbit coupling.", "Within 0.3 eV of their bottom, the conduction bands have minima at Γ (one valley).", "The undoped values hang on the gap, and the coefficient above all on the assumption that electrons and holes have the same relaxation time. At 900 K they hold only for a perfect crystal, since a real one's defects can outnumber so few carriers. At 300 and 600 K the gap is too wide for the sums to give them.", "A null Seebeck coefficient at one doping is where the Fermi level would lie over 0.5 eV beyond the gap, which wasn't calculated.", "The highest power factor is sought among the dopings of 10¹⁷ to 10²¹ per cm³ that give the coefficient the carriers' own sign, and leave the Fermi level within 0.5 eV of the gap. At 600 and 900 K it is still rising at one of those limits. At 600 K its coefficient is under 100 μV/K in size, so the carriers' own conduction of heat would leave a poor thermoelectric.", "The remaining notes are on the crystal's structure and ground state.", "At its size, the gap in r²SCAN+rVV10 is typically 20 to 40% too narrow, by our tests, and can be under half the real one."]}, "run_times": {"this_property": ["r²SCAN single point, 2 runs (8 atoms): 5 s (75 k-points) and 12 s (200 k-points) on 4 vCPUs.", "r²SCAN single point with band energies, 2 runs (8 atoms, 75 k-points): 17 s (bands at 3 k-points) and 23 s (bands at 49 k-points) on 4 vCPUs.", "r²SCAN+SOC single point with band energies, 4 runs (8 atoms, 75 k-points): from 14 s (bands at 16 k-points) to 28 s (bands at 64 k-points) on 16 vCPUs (AMD EPYC), summing to 80 s.", "r²SCAN+SOC single point with band energies, 3 runs (8 atoms, 75 k-points): from 21 s (bands at 4 k-points) to 26 s (bands at 3 k-points) on 4 vCPUs (AMD EPYC), summing to 69 s.", "Gaussian-process model of a hybrid's correction to the bands, 3 runs: 1 to 2 s each on 4 vCPUs (AMD EPYC), summing to 5 s.", "HSE06+SOC single point with band energies, 2 runs (8 atoms, 16 k-points, light settings): 3.5 min (bands at 16 k-points) and 4.1 min (bands at 20 k-points) on 16 vCPUs (AMD EPYC).", "BoltzTraP2, band interpolation and Boltzmann transport (8 atoms, 16 bands, 118 irreducible k-points): 10 s on 4 vCPUs (AMD EPYC).", "BoltzTraP2, band interpolation and search for valleys (8 atoms, 16 bands, 118 irreducible k-points): 9 s on 4 vCPUs (AMD EPYC).", "Together these used 2.5 vCPU-hours."]}}